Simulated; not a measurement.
{"formula": "Cr2MnRh6", "space_group": "C2/m", "property": "electric field gradients and quadrupole couplings", "method": {"name": "r²SCAN", "program": "dft", "known_error": "In our tests on 74 crystals, none a known magnet or with a U, 83 quadrupole couplings lay typically 10% from the measured ones, but small ones can be far off, and in four salts with nearly degenerate d orbitals Fe's Mössbauer splittings were mostly 1.6 to 3 times too large."}, "notes": ["The gradients are for atoms at rest. Vzz is the tensor's principal value of largest size. A coupling is the size of eQVzz/h, for the isotope's tabulated quadrupole moment Q (Stone, IAEA, INDC(NDS)-0833, 2021). A site's number counts its element's sites in the structure's order.", "The gradients are those of the magnetic state, whose order, uneven filling of the orbitals or slight distortion can give a site a gradient or an asymmetry that the structure's symmetry forbids. Where it makes a site's atoms differ, the largest is given. An NQR line leaves out the hyperfine field of that order, which would split it.", "The remaining notes are on the crystal's structure and ground state.", "r²SCAN puts the magnetic metals Cr, Fe and Co too low in energy beside many of their compounds, so one that has been made can seem unstable, most of all where that element is among its competing phases.", "r²SCAN can give a metal moments that are too large, or that the real one lacks, and can choose the wrong order."], "caution": "Some of these results are doubtful; see the notes after them.", "values": {"sites": {"Cr": {"Vzz_1e21_V_per_m2": -0.93, "asymmetry": 0.01, "isotope": "53Cr", "quadrupole_coupling_size_MHz": 3.39, "highest_NQR_line_MHz": 1.69}, "Mn": {"Vzz_1e21_V_per_m2": -1.56, "asymmetry": 0.1, "Vzz_axis": "at 25° to its shortest bond (to Rh)", "isotope": "55Mn", "quadrupole_coupling_size_MHz": 12.5, "highest_NQR_line_MHz": 3.74}, "Rh1": {"Vzz_1e21_V_per_m2": 0.59, "asymmetry": 0.32}, "Rh2": {"Vzz_1e21_V_per_m2": -2.06, "asymmetry": 0.16}, "Rh3": {"Vzz_1e21_V_per_m2": 2.77, "asymmetry": 0.26}}}, "structure": {"cell": {"a": 8.373, "b": 3.82, "c": 8.01, "beta": 106.92}, "sites": [["Cr", "4i", 0.3256, 0, 0.7767], ["Mn", "2a", 0, 0, 0], ["Rh", "4i", 0.0026, 0, 0.3314], ["Rh", "4i", 0.3354, 0, 0.4476], ["Rh", "4i", 0.3367, 0, 0.1098]], "relaxed_in": "r²SCAN", "starting_structure": "a calculated one from the Alexandria database"}, "ground_state": {"method": "r²SCAN", "program": "dft", "energy_above_hull_meV_per_atom": 31, "magnetic_order": "antiferromagnetic"}, "notes_on_the_results": {"notes": ["By Löwdin's projections, Mn's d orbitals hold 5.51 electrons, and dxy + dx²−y² − (dxz + dyz)/2 − dz² is +0.01, with z along the axis of Vzz. These counts move charge from anions to cations, so they compare only between sites with like neighbours, and to about 0.03 electron. A positive imbalance makes Vzz more positive, but uneven p orbitals, which aren't counted, often outweigh it.", "At Cr, Rh1, Rh2 and Rh3, a coarser mesh of k-points may change the gradient by up to a quarter, or by 0.04 × 10²¹ V/m² where it is small."]}, "run_times": {"this_property": ["r²SCAN single point with electric field gradients, 2 runs (18 atoms, spin-polarised): 55 s (350 k-points) and 2.1 min (792 k-points) on 16 vCPUs (AMD EPYC).", "r²SCAN single point (18 atoms, 392 k-points, spin-polarised): 92 s on 16 vCPUs (AMD EPYC).", "Together these used 73 vCPU-minutes."]}}